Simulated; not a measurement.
{"formula": "La2NBr2F", "space_group": "Ibam", "property": "point defect", "of": {"defect": "O on N's site"}, "method": {"name": "r²SCAN supercell at one k-point, searched from several starting structures in PBEsol, corrected for its size, and set against HSE06's band edges", "program": "VASP 6.6.1, with our DFT code for the band edges and the permittivity, and pydefect 0.10.1 for the correction"}, "notes": ["Charges from +1 to −1 were calculated, in a supercell of 60 atoms whose images lie 12.0 Å apart. There, at one mean-value k-point, away from Γ, VASP relaxed seven defect structures with PBEsol, and then, with r²SCAN, the best at each charge that the defect held. A relaxation stops, often at its first step in the second functional, once it is predicted to gain under 4 meV more in the first or 8 meV in the second, and that gain is counted. One that runs out of steps may have up to 50 meV left. The size correction (after Kumagai and Oba) uses a static permittivity of 12.2 to 18.1 by axis.", "The remaining notes are on the crystal's structure and ground state.", "The gap of a halide in r²SCAN is typically 25 to 35% too narrow, by our tests."], "caution": "Some of these results are doubtful; see the notes after them.", "structure": {"cell": {"a": 6.016, "b": 14.862, "c": 5.983}, "sites": [["La", "8j", 0.2154, 0.0838, 0], ["N", "4a", 0, 0, 0.25], ["Br", "8j", 0.2323, 0.3193, 0], ["F", "4b", 0.5, 0, 0.25]], "relaxed_in": "r²SCAN", "starting_structure": "a calculated one, made by putting other elements into a structure from the Materials Project or the Crystallography Open Database and relaxing it with the learned potential PET-OMat"}, "values": {"host_band_gap_eV": 3.76, "stable_charges": [1, 0], "further_charges_may_be_stable": true, "transition_levels": [{"charges": "+1/0", "above_valence_band_eV": null, "below_conduction_band_eV": null}], "formation_energy_with_fermi_level_at_valence_band_top_eV": {"+1": -3.31, "0": null}, "formation_energy_with_fermi_level_in_mid_gap_eV": -1.43, "growth_for_these_energies": {"favours_the_defect": "most", "chemical_potentials_from_elements_at_0_K_eV": {"O": -6.73, "N": -4.22}, "in_equilibrium_with": ["solid LaBr (structure by analogy)", "solid LaBrF₂ from our own calculations", "solid LaOBr from the Materials Project"]}, "unpaired_electrons": {"+1": 0, "0": 1}}, "ground_state": {"method": "r²SCAN", "program": "our DFT code", "energy_above_hull_meV_per_atom": 0, "magnetic_order": "none"}, "notes_on_the_results": {"notes": ["Aligned by the mean electrostatic potential, HSE06's valence-band top lies 0.42 eV below r²SCAN's, and its conduction-band bottom 0.27 eV above r²SCAN's, whose gap is 3.07 eV with the supercell's settings. Unless it is said below, a deep level stays put while those edges move, so its depth changes by that edge's shift.", "It isn't known whether the defect can turn negative.", "At a charge of +1, it has 4 La at 2.40 Å, where N had 4 La at 2.34 Å. At a charge of 0 the defect has the localised electron. 97% of its orbital is on one La. The La's bond to N, of 2.31 Å, lengthens by 0.33 Å, its bond to O, of 2.40 Å, lengthens by 0.23 Å, its 2 bonds to F, of 2.54 to 2.58 Å, lengthen by between 0.10 and 0.13 Å, and its 6 bonds to Br, of 3.21 to 3.92 Å, change by between −0.16 and +0.18 Å. The La moves 0.22 Å relative to those neighbours.", "The following capture's numbers are only for information, and aren't settled, since the energy of one of its two charges isn't. At a charge of 0 the defect can capture a hole from the valence-band top, which frees 3.38 eV. The atoms then move, by 3.4 amu^½ Å in mass-weighted distance, and give 0.94 eV to phonons, so the emission peaks at 2.45 eV. Of that relaxation, 0.27 eV is the correction for the cell's size, mostly for the ions' polarisation beyond it. The motion and its forces are only those within the cell. By the forces that set off that motion, the phonons' mean energy is 39 meV, and so the Huang–Rhys factor is 24. That makes the band 0.45 eV wide at half its height in the cold, and 0.56 eV at 300 K. The two states' parabolas cross 1.6 eV up, which is the classical barrier to capture without light. Any error in HSE06's gap passes into these energies.", "Much of the conduction-band bottom lies on La, whose 4f levels r²SCAN misplaces, so the defect's levels are less sure than usual. At a charge of −1 the extra electrons spread widely from each of the search's usual starting structures that settled in PBEsol, whose conduction band lies too low. So two distorted starting structures were relaxed again at a k-point where that band lies 0.28 eV higher. None gave a settled structure with those electrons localised in the gap. A DX centre isn't ruled out.", "At a charge of 0 the electron settles on La, whose empty 4f levels r²SCAN puts too low, so that charge's energy and levels aren't settled.", "These numbers aren't settled, and are only for information. With the Fermi level at the valence-band top, the formation energy came out at 0.07 eV at a charge of 0. A localised carrier's energy is from an orbital of the distorted cell without it, and moves with its band edge from r²SCAN to HSE06. Counted from the valence-band top, the runs put the level (+1/0) at 3.38 eV.", "Br₂, F₂, N₂ and O₂ are taken as no richer than at 1000 K and 1 bar, and all else is at 0 K. With the Fermi level less than 3.31 eV above the valence-band top its energy is below zero, so it would form until it had pushed the Fermi level back.", "Only the nearest neighbours are listed, so longer bonds may be left out. HSE06 often makes so wide a gap too narrow, by a few tenths of an eV or, in the widest, by over 2 eV, so levels may lie further from one edge or both than is given, and one just inside the true gap may be missed. The edges' error also passes into the formation energies of charged states, and of those with a shallow or localised carrier."], "on_the_method": {"known_error": "Twenty donors' levels were 0.15 eV from measured ones on average, but the seven deeper than 0.1 eV were 0.4 off and the worst 1.4; formation energies were 0.5 eV off for Schottky and Frenkel pairs, nearly all in halides, and a like calculation of neutral oxygen vacancies was 0.8 eV off."}}, "run_times": {"this_property": ["Our DFT code, r²SCAN single point (12 atoms, 32 k-points): 9 s on 4 vCPUs (Intel Xeon).", "Our DFT code, HSE06 single point with band energies (12 atoms, 32 k-points, bands at 1 k-point): 82 s on 16 vCPUs (Intel Xeon).", "Our DFT code, r²SCAN single point with band energies (12 atoms, 64 k-points, bands at 4 k-points): 17 s on 4 vCPUs (Intel Xeon).", "Our DFT code, r²SCAN DFPT Γ-point phonons, permittivity and Born charges with their ground state (12 atoms, 32 k-points, further k-points of its own for the field's response): 37 s on 16 vCPUs (Intel Xeon).", "pydefect, finite-size charge corrections, 9 runs: 2 to 3 s each on 4 vCPUs (AMD EPYC), summing to 23 s.", "Its runs, timed or not, include those on the perfect crystal, and any on an element, but not those behind its hull of competing phases."]}}